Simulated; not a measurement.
{"formula": "TlSe", "space_group": "I4/mcm", "property": "infrared spectrum", "method": {"name": "r²SCAN+rVV10, from the harmonic vibrations at Γ and the Born charges, with the response to a field in r²SCAN", "program": "dft", "known_error": "In our tests of r²SCAN on 200 measured infrared and Raman lines of 41 crystals, half of the frequencies were within 1.6% and nine in ten within 7%, soft ones worst, but no intensity was compared with a measurement."}, "notes": ["Only a few kinds of bond are examined in naming a mode's motion, so it may also stretch others.", "The lines are at their harmonic, transverse frequencies. Stability away from Γ wasn't calculated. Intensities are areas, averaged over directions and for a mole of the formula as it's written. A relative one has the largest as 100, and is null where symmetry forbids the line. Brackets give the direction of the field that is absorbed. Only the main shares of the kinetic energy are given.", "The values leave out spin–orbit coupling."], "caution": "Some of these results are doubtful; see the notes after them.", "structure": {"cell": {"a": 8.022, "c": 7.028}, "sites": [["Tl", "4a", 0, 0, 0.25], ["Tl", "4b", 0, 0.5, 0.25], ["Se", "8h", 0.1802, 0.6802, 0]], "relaxed_in": "r²SCAN+rVV10", "starting_structure": "a measured one from the Crystallography Open Database"}, "values": {"infrared_active_lines": 5, "strongest_line_cm-1": null}, "ground_state": {"method": "r²SCAN+rVV10", "program": "dft", "energy_above_hull_meV_per_atom": 0, "magnetic_order": "none"}, "notes_on_the_results": {"notes": ["In r²SCAN+rVV10 the gap is only 0.14 eV, under the 0.3 eV that we ask of an infrared spectrum. So the spectrum's numbers are only as calculated, and none but the number of lines counts as a value.", "By symmetry, the optical modes are A1g + B1g + 2B2g + 3Eg, seen in Raman spectra alone; 2A2u + 3Eu, seen in infrared spectra alone; and 2A2g + B1u, seen in neither.", "The Born charges, as means over directions and each element's atoms, are 2.80 for Tl and −2.80 for Se. A line's dipole needn't follow from the mean Born charges, since their principal values run from 2.15 to 4.50 for Tl.", "The lowest vibration at Γ, at 20 cm⁻¹, is too near zero to tell whether the crystal would distort.", "The remaining notes are on the crystal's structure and ground state.", "Learned potentials relaxed some other structures of this formula and put them higher, and DFT didn't calculate them, so one may still be lower.", "In r²SCAN+rVV10, a gap as narrow as this crystal's is often half the real one, or less."]}, "run_times": {"this_property": ["r²SCAN+rVV10 finite-difference Γ-point phonons with their ground state, 2 runs (8 atoms): 38 s (5×5×5 k-mesh) and 68 s (360 k-points) on 16 vCPUs (AMD EPYC).", "r²SCAN DFPT permittivity and Born charges with their ground state (8 atoms, 5×5×5 k-mesh, 7×7×7 k-mesh for the density and further k-points of its own for the field's response): 46 s on 16 vCPUs (AMD EPYC).", "Together these used 41 vCPU-minutes."]}}